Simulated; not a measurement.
{"formula": "Pd5AlSb", "space_group": "P4/mmm", "property": "electric field gradients and quadrupole couplings", "method": {"name": "r²SCAN", "program": "our DFT code", "known_error": "In our tests on 74 crystals, 83 quadrupole couplings of various elements lay typically 10% from the measured ones, and within 25% four times in five, though small ones can be far off."}, "notes": ["The gradients are for atoms at rest. Vzz is the tensor's principal value of largest size. A coupling is the size of eQVzz/h, for the isotope's tabulated quadrupole moment Q (Stone, IAEA, INDC(NDS)-0833, 2021). A site's number counts its element's sites in the structure's order.", "Spin–orbit coupling is left out, which can move the gradients at and beside Sb. In our tests it moved some heavy elements' by next to nothing, and Bi's in Bi₂Se₃ by over half."], "caution": "Some of these results are doubtful; see the notes after them.", "structure": {"cell": {"a": 3.985, "c": 7.242}, "sites": [["Pd", "1a", 0, 0, 0], ["Pd", "4i", 0, 0.5, 0.2557], ["Al", "1c", 0.5, 0.5, 0], ["Sb", "1b", 0, 0, 0.5]], "relaxed_in": "r²SCAN", "starting_structure": "a calculated one, made by putting other elements into a structure from the Materials Project or the Crystallography Open Database and relaxing it with the learned potential PET-OMat"}, "values": {"sites": {"Pd1": {"Vzz_1e21_V_per_m2": -4.87, "asymmetry": 0.0, "isotope": "105Pd", "quadrupole_coupling_size_MHz": 77.6, "highest_NQR_line_MHz": 23.3}, "Pd2": {"Vzz_1e21_V_per_m2": 4.97, "asymmetry": 0.77, "isotope": "105Pd", "quadrupole_coupling_size_MHz": 79.3, "highest_NQR_line_MHz": 21.8}, "Al": {"Vzz_1e21_V_per_m2": -0.32, "asymmetry": 0.0, "isotope": "27Al", "quadrupole_coupling_size_MHz": 1.15, "highest_NQR_line_MHz": 0.345}, "Sb": {"Vzz_1e21_V_per_m2": -7.18, "asymmetry": 0.0, "Vzz_axis": "along c", "isotope": "121Sb", "quadrupole_coupling_size_MHz": 94.3, "highest_NQR_line_MHz": 28.3}}}, "ground_state": {"method": "r²SCAN", "program": "our DFT code", "energy_above_hull_meV_per_atom": 19, "magnetic_order": "none"}, "notes_on_the_results": {"notes": ["By Löwdin's projections, Sb's p orbital along the axis of Vzz holds 1.17 electrons, and the two across it 1.10 each on average. These counts move charge from anions to cations, so they compare only between sites with like neighbours, and to about 0.03 electron. In our tests an imbalance of under 0.2 electron followed the gradient poorly.", "The gradient at Pd1 and Pd2 is what is left of large parts that cancel. In our repeats of gradients over 0.3 × 10²¹ V/m² that passed our other checks, our DFT code's and VASP's sizes differed by over a quarter at 3 of 36 sites of Pd and 12 of 55 of Pt.", "At Pd1, Pd2 and Al, a coarser mesh of k-points may change the gradient by up to a quarter, or by 0.04 × 10²¹ V/m² where it is small."]}, "run_times": {"this_property": ["Our DFT code, r²SCAN single point with electric field gradients (7 atoms, 3,388 k-points): 13 s on 16 vCPUs (AMD EPYC).", "Our DFT code, r²SCAN single point with electric field gradients (7 atoms, 1,536 k-points): 17 s on 4 vCPUs (AMD EPYC).", "Our DFT code, r²SCAN single point (7 atoms, 810 k-points): 14 s on 4 vCPUs (AMD EPYC).", "Together these used 5.5 vCPU-minutes."]}}